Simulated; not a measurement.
{"series": "A molecule breaks one of a surface atom's bonds (the etchant: HF; the surface: Si(111), with one H on each top Si atom; the site: 1; the bond: to *Si (a back bond); the atom's end groups: HF₂; the atom's bonds to the solid: 1; the added atom: Si)", "what_changes": "the proton's relay", "about": "These values are gathered from the members' own records, and the series may have further members that aren't given here. A pair of members is compared in the methods that have both. The methods disagree on it if two put it in opposite orders, each by more than any stated margin, and it's otherwise too close to tell if one is within that margin. Signs are counted likewise. A percentage is null where the mean size is within the margin. Agreement between methods doesn't show that they're right.", "quantities": [{"quantity": "the barrier from the lowest earlier minimum on the surface to the saddle, in eV", "methods_and_checks": ["Plane-wave PAW DFT on slabs in the DFT code, with no zero-point terms. A learned potential proposed the structures, r²SCAN+rVV10 converged them, and any other method is a single point on those. Where 17 saddles from the same search were set against experiments, mostly for small molecules on silicon and metals, r²SCAN+rVV10's energy from the gas was off by 0.38 eV on average (70% of their mean size), and too low in 16. Against seven measured activation energies of eliminations from silanes, halodisilanes and germanes in the gas, r²SCAN+rVV10 with zero-point terms was off by 0.18 eV on average (8%), and missed our mark on the changes between like reactions (0.28 eV off, or about 100% of their mean size). On those molecules ωB97M-V (7%) and CCSD(T) (5%) met our marks. The highest step of one atom's removal didn't predict the measured activation energies of eight whole etches of Si and SiO₂, and missed our mark. Three of those, all by halogens or their atoms, had a stage for which no path to a stable product was found, and the other five were off by 0.8 eV on average (about 80%). RPBE has no dispersion term, so can put a state that dispersion binds, as it does a large adsorbed molecule, far too high. The methods' agreement is therefore also counted without it. A value “on a cluster” is a hybrid's on the slab, corrected to the named method on a cluster that is cut from it, and so isn't independent of that hybrid's."], "members": [{"member": "H₂O", "r²SCAN+rVV10": 1.0, "CCSD(T) on a cluster": 1.31, "HSE06-D3(BJ)": 1.08, "rev-vdW-DF2": 1.06, "RPBE": 1.22, "ωB97M-V": 1.17}, {"member": "none", "r²SCAN+rVV10": 1.33, "CCSD(T) on a cluster": 1.73, "HSE06-D3(BJ)": 1.55, "rev-vdW-DF2": 1.34, "RPBE": 1.52, "ωB97M-V": 1.57}], "agreement": {"margin": 0.03, "all methods but CCSD(T) on a cluster and RPBE": {"on_each_member's_sign": {"agree": 2, "disagree": 0}, "on_each_pair's_order": {"agree": 1, "disagree": 0}}, "all methods": {"on_each_member's_sign": {"agree": 2, "disagree": 0}, "on_each_pair's_order": {"agree": 1, "disagree": 0}}, "HSE06-D3(BJ) against r²SCAN+rVV10": {"on_each_member's_sign": {"agree": 2, "disagree": 0}, "on_each_pair's_order": {"agree": 1, "disagree": 0}, "mean_difference": 0.15, "mean_absolute_difference_as_percent_of_the_mean_size": 12.9, "mean_absolute_difference_in_changes_between_members_as_percent_of_their_mean_size": 42.4}, "rev-vdW-DF2 against r²SCAN+rVV10": {"on_each_member's_sign": {"agree": 2, "disagree": 0}, "on_each_pair's_order": {"agree": 1, "disagree": 0}, "mean_difference": 0.035, "mean_absolute_difference_as_percent_of_the_mean_size": 3.0, "mean_absolute_difference_in_changes_between_members_as_percent_of_their_mean_size": 15.2}, "ωB97M-V against r²SCAN+rVV10": {"on_each_member's_sign": {"agree": 2, "disagree": 0}, "on_each_pair's_order": {"agree": 1, "disagree": 0}, "mean_difference": 0.205, "mean_absolute_difference_as_percent_of_the_mean_size": 17.6, "mean_absolute_difference_in_changes_between_members_as_percent_of_their_mean_size": 21.2}, "CCSD(T) on a cluster against r²SCAN+rVV10": {"on_each_member's_sign": {"agree": 2, "disagree": 0}, "on_each_pair's_order": {"agree": 1, "disagree": 0}, "mean_difference": 0.355, "mean_absolute_difference_as_percent_of_the_mean_size": 30.5, "mean_absolute_difference_in_changes_between_members_as_percent_of_their_mean_size": 27.3}, "RPBE against r²SCAN+rVV10": {"on_each_member's_sign": {"agree": 2, "disagree": 0}, "on_each_pair's_order": {"agree": 1, "disagree": 0}, "mean_difference": 0.205, "mean_absolute_difference_as_percent_of_the_mean_size": 17.6, "mean_absolute_difference_in_changes_between_members_as_percent_of_their_mean_size": 9.1}}}, {"quantity": "the largest rise on the whole way from the reactants to the products, any desorption included, in eV", "methods_and_checks": ["Plane-wave PAW DFT on slabs in the DFT code, with no zero-point terms. A learned potential proposed the structures, r²SCAN+rVV10 converged them, and any other method is a single point on those. Where 17 saddles from the same search were set against experiments, mostly for small molecules on silicon and metals, r²SCAN+rVV10's energy from the gas was off by 0.38 eV on average (70% of their mean size), and too low in 16. Against seven measured activation energies of eliminations from silanes, halodisilanes and germanes in the gas, r²SCAN+rVV10 with zero-point terms was off by 0.18 eV on average (8%), and missed our mark on the changes between like reactions (0.28 eV off, or about 100% of their mean size). On those molecules ωB97M-V (7%) and CCSD(T) (5%) met our marks. The highest step of one atom's removal didn't predict the measured activation energies of eight whole etches of Si and SiO₂, and missed our mark. Three of those, all by halogens or their atoms, had a stage for which no path to a stable product was found, and the other five were off by 0.8 eV on average (about 80%). RPBE has no dispersion term, so can put a state that dispersion binds, as it does a large adsorbed molecule, far too high. The methods' agreement is therefore also counted without it. A value “on a cluster” is a hybrid's on the slab, corrected to the named method on a cluster that is cut from it, and so isn't independent of that hybrid's."], "members": [{"member": "H₂O", "r²SCAN+rVV10": 1.0, "CCSD(T) on a cluster": 1.31, "HSE06-D3(BJ)": 1.08, "rev-vdW-DF2": 1.06, "RPBE": 1.22, "ωB97M-V": 1.17}, {"member": "none", "r²SCAN+rVV10": 1.33, "CCSD(T) on a cluster": 1.73, "HSE06-D3(BJ)": 1.55, "rev-vdW-DF2": 1.34, "RPBE": 1.52, "ωB97M-V": 1.57}], "agreement": {"margin": 0.03, "all methods but CCSD(T) on a cluster and RPBE": {"on_each_member's_sign": {"agree": 2, "disagree": 0}, "on_each_pair's_order": {"agree": 1, "disagree": 0}}, "all methods": {"on_each_member's_sign": {"agree": 2, "disagree": 0}, "on_each_pair's_order": {"agree": 1, "disagree": 0}}, "HSE06-D3(BJ) against r²SCAN+rVV10": {"on_each_member's_sign": {"agree": 2, "disagree": 0}, "on_each_pair's_order": {"agree": 1, "disagree": 0}, "mean_difference": 0.15, "mean_absolute_difference_as_percent_of_the_mean_size": 12.9, "mean_absolute_difference_in_changes_between_members_as_percent_of_their_mean_size": 42.4}, "rev-vdW-DF2 against r²SCAN+rVV10": {"on_each_member's_sign": {"agree": 2, "disagree": 0}, "on_each_pair's_order": {"agree": 1, "disagree": 0}, "mean_difference": 0.035, "mean_absolute_difference_as_percent_of_the_mean_size": 3.0, "mean_absolute_difference_in_changes_between_members_as_percent_of_their_mean_size": 15.2}, "ωB97M-V against r²SCAN+rVV10": {"on_each_member's_sign": {"agree": 2, "disagree": 0}, "on_each_pair's_order": {"agree": 1, "disagree": 0}, "mean_difference": 0.205, "mean_absolute_difference_as_percent_of_the_mean_size": 17.6, "mean_absolute_difference_in_changes_between_members_as_percent_of_their_mean_size": 21.2}, "CCSD(T) on a cluster against r²SCAN+rVV10": {"on_each_member's_sign": {"agree": 2, "disagree": 0}, "on_each_pair's_order": {"agree": 1, "disagree": 0}, "mean_difference": 0.355, "mean_absolute_difference_as_percent_of_the_mean_size": 30.5, "mean_absolute_difference_in_changes_between_members_as_percent_of_their_mean_size": 27.3}, "RPBE against r²SCAN+rVV10": {"on_each_member's_sign": {"agree": 2, "disagree": 0}, "on_each_pair's_order": {"agree": 1, "disagree": 0}, "mean_difference": 0.205, "mean_absolute_difference_as_percent_of_the_mean_size": 17.6, "mean_absolute_difference_in_changes_between_members_as_percent_of_their_mean_size": 9.1}}}, {"quantity": "the saddle's energy from the gas, in eV", "methods_and_checks": ["Plane-wave PAW DFT on slabs in the DFT code, with no zero-point terms. A learned potential proposed the structures, r²SCAN+rVV10 converged them, and any other method is a single point on those. Where 17 saddles from the same search were set against experiments, mostly for small molecules on silicon and metals, r²SCAN+rVV10's energy from the gas was off by 0.38 eV on average (70% of their mean size), and too low in 16. Against seven measured activation energies of eliminations from silanes, halodisilanes and germanes in the gas, r²SCAN+rVV10 with zero-point terms was off by 0.18 eV on average (8%), and missed our mark on the changes between like reactions (0.28 eV off, or about 100% of their mean size). On those molecules ωB97M-V (7%) and CCSD(T) (5%) met our marks. The highest step of one atom's removal didn't predict the measured activation energies of eight whole etches of Si and SiO₂, and missed our mark. Three of those, all by halogens or their atoms, had a stage for which no path to a stable product was found, and the other five were off by 0.8 eV on average (about 80%). RPBE has no dispersion term, so can put a state that dispersion binds, as it does a large adsorbed molecule, far too high. The methods' agreement is therefore also counted without it. A value “on a cluster” is a hybrid's on the slab, corrected to the named method on a cluster that is cut from it, and so isn't independent of that hybrid's."], "members": [{"member": "H₂O", "r²SCAN+rVV10": 0.15, "CCSD(T) on a cluster": 0.53, "HSE06-D3(BJ)": 0.31, "rev-vdW-DF2": 0.3, "RPBE": 0.98, "ωB97M-V": 0.38}, {"member": "none", "r²SCAN+rVV10": 1.05, "CCSD(T) on a cluster": 1.46, "HSE06-D3(BJ)": 1.3, "rev-vdW-DF2": 1.1, "RPBE": 1.47, "ωB97M-V": 1.3}], "agreement": {"margin": 0.03, "all methods but CCSD(T) on a cluster and RPBE": {"on_each_member's_sign": {"agree": 2, "disagree": 0}, "on_each_pair's_order": {"agree": 1, "disagree": 0}}, "all methods": {"on_each_member's_sign": {"agree": 2, "disagree": 0}, "on_each_pair's_order": {"agree": 1, "disagree": 0}}, "HSE06-D3(BJ) against r²SCAN+rVV10": {"on_each_member's_sign": {"agree": 2, "disagree": 0}, "on_each_pair's_order": {"agree": 1, "disagree": 0}, "mean_difference": 0.205, "mean_absolute_difference_as_percent_of_the_mean_size": 34.2, "mean_absolute_difference_in_changes_between_members_as_percent_of_their_mean_size": 10.0}, "rev-vdW-DF2 against r²SCAN+rVV10": {"on_each_member's_sign": {"agree": 2, "disagree": 0}, "on_each_pair's_order": {"agree": 1, "disagree": 0}, "mean_difference": 0.1, "mean_absolute_difference_as_percent_of_the_mean_size": 16.7, "mean_absolute_difference_in_changes_between_members_as_percent_of_their_mean_size": 11.1}, "ωB97M-V against r²SCAN+rVV10": {"on_each_member's_sign": {"agree": 2, "disagree": 0}, "on_each_pair's_order": {"agree": 1, "disagree": 0}, "mean_difference": 0.24, "mean_absolute_difference_as_percent_of_the_mean_size": 40.0, "mean_absolute_difference_in_changes_between_members_as_percent_of_their_mean_size": 2.2}, "CCSD(T) on a cluster against r²SCAN+rVV10": {"on_each_member's_sign": {"agree": 2, "disagree": 0}, "on_each_pair's_order": {"agree": 1, "disagree": 0}, "mean_difference": 0.395, "mean_absolute_difference_as_percent_of_the_mean_size": 65.8, "mean_absolute_difference_in_changes_between_members_as_percent_of_their_mean_size": 3.3}, "RPBE against r²SCAN+rVV10": {"on_each_member's_sign": {"agree": 2, "disagree": 0}, "on_each_pair's_order": {"agree": 1, "disagree": 0}, "mean_difference": 0.625, "mean_absolute_difference_as_percent_of_the_mean_size": 104.2, "mean_absolute_difference_in_changes_between_members_as_percent_of_their_mean_size": 45.6}}}, {"quantity": "the adsorption energy, in eV", "methods_and_checks": ["Plane-wave PAW DFT on slabs in the DFT code, with no zero-point terms. A learned potential proposed the structures, r²SCAN+rVV10 converged them, and any other method is a single point on those. Where 17 saddles from the same search were set against experiments, mostly for small molecules on silicon and metals, r²SCAN+rVV10's energy from the gas was off by 0.38 eV on average (70% of their mean size), and too low in 16. Against seven measured activation energies of eliminations from silanes, halodisilanes and germanes in the gas, r²SCAN+rVV10 with zero-point terms was off by 0.18 eV on average (8%), and missed our mark on the changes between like reactions (0.28 eV off, or about 100% of their mean size). On those molecules ωB97M-V (7%) and CCSD(T) (5%) met our marks. The highest step of one atom's removal didn't predict the measured activation energies of eight whole etches of Si and SiO₂, and missed our mark. Three of those, all by halogens or their atoms, had a stage for which no path to a stable product was found, and the other five were off by 0.8 eV on average (about 80%). RPBE has no dispersion term, so can put a state that dispersion binds, as it does a large adsorbed molecule, far too high. The methods' agreement is therefore also counted without it. A value “on a cluster” is a hybrid's on the slab, corrected to the named method on a cluster that is cut from it, and so isn't independent of that hybrid's."], "members": [{"member": "H₂O", "r²SCAN+rVV10": -0.85, "CCSD(T) on a cluster": -0.77, "HSE06-D3(BJ)": -0.77, "rev-vdW-DF2": -0.76, "RPBE": -0.23, "ωB97M-V": -0.79}, {"member": "none", "r²SCAN+rVV10": -0.28, "CCSD(T) on a cluster": -0.27, "HSE06-D3(BJ)": -0.25, "rev-vdW-DF2": -0.24, "RPBE": -0.05, "ωB97M-V": -0.27}], "agreement": {"margin": 0.03, "all methods but CCSD(T) on a cluster and RPBE": {"on_each_member's_sign": {"agree": 2, "disagree": 0}, "on_each_pair's_order": {"agree": 1, "disagree": 0}}, "all methods": {"on_each_member's_sign": {"agree": 2, "disagree": 0}, "on_each_pair's_order": {"agree": 1, "disagree": 0}}, "HSE06-D3(BJ) against r²SCAN+rVV10": {"on_each_member's_sign": {"agree": 2, "disagree": 0}, "on_each_pair's_order": {"agree": 1, "disagree": 0}, "mean_difference": 0.055, "mean_absolute_difference_as_percent_of_the_mean_size": 9.7, "mean_absolute_difference_in_changes_between_members_as_percent_of_their_mean_size": 8.8}, "rev-vdW-DF2 against r²SCAN+rVV10": {"on_each_member's_sign": {"agree": 2, "disagree": 0}, "on_each_pair's_order": {"agree": 1, "disagree": 0}, "mean_difference": 0.065, "mean_absolute_difference_as_percent_of_the_mean_size": 11.5, "mean_absolute_difference_in_changes_between_members_as_percent_of_their_mean_size": 8.8}, "ωB97M-V against r²SCAN+rVV10": {"on_each_member's_sign": {"agree": 2, "disagree": 0}, "on_each_pair's_order": {"agree": 1, "disagree": 0}, "mean_difference": 0.035, "mean_absolute_difference_as_percent_of_the_mean_size": 6.2, "mean_absolute_difference_in_changes_between_members_as_percent_of_their_mean_size": 8.8}, "CCSD(T) on a cluster against r²SCAN+rVV10": {"on_each_member's_sign": {"agree": 2, "disagree": 0}, "on_each_pair's_order": {"agree": 1, "disagree": 0}, "mean_difference": 0.045, "mean_absolute_difference_as_percent_of_the_mean_size": 8.0, "mean_absolute_difference_in_changes_between_members_as_percent_of_their_mean_size": 12.3}, "RPBE against r²SCAN+rVV10": {"on_each_member's_sign": {"agree": 2, "disagree": 0}, "on_each_pair's_order": {"agree": 1, "disagree": 0}, "mean_difference": 0.425, "mean_absolute_difference_as_percent_of_the_mean_size": 75.2, "mean_absolute_difference_in_changes_between_members_as_percent_of_their_mean_size": 68.4}}}, {"quantity": "the reaction energy, in eV", "methods_and_checks": ["Plane-wave PAW DFT on slabs in the DFT code, with no zero-point terms. A learned potential proposed the structures, r²SCAN+rVV10 converged them, and any other method is a single point on those. Where 17 saddles from the same search were set against experiments, mostly for small molecules on silicon and metals, r²SCAN+rVV10's energy from the gas was off by 0.38 eV on average (70% of their mean size), and too low in 16. Against seven measured activation energies of eliminations from silanes, halodisilanes and germanes in the gas, r²SCAN+rVV10 with zero-point terms was off by 0.18 eV on average (8%), and missed our mark on the changes between like reactions (0.28 eV off, or about 100% of their mean size). On those molecules ωB97M-V (7%) and CCSD(T) (5%) met our marks. The highest step of one atom's removal didn't predict the measured activation energies of eight whole etches of Si and SiO₂, and missed our mark. Three of those, all by halogens or their atoms, had a stage for which no path to a stable product was found, and the other five were off by 0.8 eV on average (about 80%). RPBE has no dispersion term, so can put a state that dispersion binds, as it does a large adsorbed molecule, far too high. The methods' agreement is therefore also counted without it. A value “on a cluster” is a hybrid's on the slab, corrected to the named method on a cluster that is cut from it, and so isn't independent of that hybrid's. A relay comes back unchanged, so it can't change this energy. Any differences here only show which forms of the surface and the product each case's search found."], "members": [{"member": "H₂O", "r²SCAN+rVV10": -1.45, "CCSD(T) on a cluster": -1.46, "HSE06-D3(BJ)": -1.17, "rev-vdW-DF2": -1.3, "RPBE": -1.46, "ωB97M-V": -1.44}, {"member": "none", "r²SCAN+rVV10": -1.44, "CCSD(T) on a cluster": -1.46, "HSE06-D3(BJ)": -1.17, "rev-vdW-DF2": -1.3, "RPBE": -1.46, "ωB97M-V": -1.44}], "agreement": {"margin": 0.03, "all methods but CCSD(T) on a cluster and RPBE": {"on_each_member's_sign": {"agree": 2, "disagree": 0}, "on_each_pair's_order": {"agree": 0, "disagree": 0, "too_close_to_tell": 1}}, "all methods": {"on_each_member's_sign": {"agree": 2, "disagree": 0}, "on_each_pair's_order": {"agree": 0, "disagree": 0, "too_close_to_tell": 1}}, "HSE06-D3(BJ) against r²SCAN+rVV10": {"on_each_member's_sign": {"agree": 2, "disagree": 0}, "on_each_pair's_order": {"agree": 0, "disagree": 0, "too_close_to_tell": 1}, "mean_difference": 0.275, "mean_absolute_difference_as_percent_of_the_mean_size": 19.0, "mean_absolute_difference_in_changes_between_members_as_percent_of_their_mean_size": null}, "rev-vdW-DF2 against r²SCAN+rVV10": {"on_each_member's_sign": {"agree": 2, "disagree": 0}, "on_each_pair's_order": {"agree": 0, "disagree": 0, "too_close_to_tell": 1}, "mean_difference": 0.145, "mean_absolute_difference_as_percent_of_the_mean_size": 10.0, "mean_absolute_difference_in_changes_between_members_as_percent_of_their_mean_size": null}, "ωB97M-V against r²SCAN+rVV10": {"on_each_member's_sign": {"agree": 2, "disagree": 0}, "on_each_pair's_order": {"agree": 0, "disagree": 0, "too_close_to_tell": 1}, "mean_difference": 0.005, "mean_absolute_difference_as_percent_of_the_mean_size": 0.3, "mean_absolute_difference_in_changes_between_members_as_percent_of_their_mean_size": null}, "CCSD(T) on a cluster against r²SCAN+rVV10": {"on_each_member's_sign": {"agree": 2, "disagree": 0}, "on_each_pair's_order": {"agree": 0, "disagree": 0, "too_close_to_tell": 1}, "mean_difference": -0.015, "mean_absolute_difference_as_percent_of_the_mean_size": 1.0, "mean_absolute_difference_in_changes_between_members_as_percent_of_their_mean_size": null}, "RPBE against r²SCAN+rVV10": {"on_each_member's_sign": {"agree": 2, "disagree": 0}, "on_each_pair's_order": {"agree": 0, "disagree": 0, "too_close_to_tell": 1}, "mean_difference": -0.015, "mean_absolute_difference_as_percent_of_the_mean_size": 1.0, "mean_absolute_difference_in_changes_between_members_as_percent_of_their_mean_size": null}}}]}